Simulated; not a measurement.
{"formula": "VRh4Pt3", "space_group": "I4/mmm", "property": "optical response and colour of a metal", "method": {"name": "r²SCAN", "program": "dft", "known_error": "In our tests on 21 metals, its reflectance near 633 nm missed the measured one by 4 percentage points in the median, but by 19 to 28 in copper, TiN and AuAl₂, and in an earlier test by 38 in VN."}, "notes": ["The spectrum is that of independent particles, without local fields or spin–orbit coupling. The free electrons' damping isn't calculated, but taken as 0.1 eV. The transitions between bands are smeared by 0.1 eV, and their lifetimes, which would smooth peaks and dips, are left out.", "A reflectance is a flat surface's at normal incidence, and the colour is that of its mirror reflection in daylight. They and ε are means over polarisations. The film is free-standing and has that mean ε, and the sunlight is AM1.5G. The sphere is far smaller than the wavelength, and a value for a range is a mean over photon energy.", "The lowest plasmon is taken as the first energy at which ε₁ rises through zero with an ε₂ under 2, or under 5 if that zero is sharp."], "structure": {"cell": {"a": 3.84, "c": 15.36}, "sites": [["V", "2a", 0, 0, 0], ["Rh", "8g", 0, 0.5, 0.1186], ["Pt", "2b", 0, 0, 0.5], ["Pt", "4e", 0, 0, 0.2544]], "relaxed_in": "r²SCAN", "starting_structure": "a calculated one from the Alexandria database"}, "values": {"unscreened_plasma_energy_of_free_electrons_eV": 5.21, "least_unscreened_plasma_energy_over_polarisations_eV": 3.82, "polarisation_of_plasmon_and_onset": "across c", "lowest_plasmon_eV": null, "interband_onset_eV": null, "reflectance_percent": {"450 nm": 74, "550 nm": 75, "633 nm": 77, "650 nm": 77}, "permittivity_at_633_nm": {"ε1": -27, "ε2": 38}, "interband_ε2": {"0.5 eV": 192, "0.75 eV": 138, "1 eV": 94, "1.25 eV": 80, "1.5 eV": 64, "2 eV": 36, "3 eV": 18, "5 eV": 4.6}, "plasmonic_quality_−ε1/ε2_at_633_nm": 0.71, "colour_CIELAB": {"L*": 90, "a*": 1, "b*": 1, "C*": 1}, "sunlight_absorbed_by_an_opaque_piece_percent": 22, "daylight_through_a_10_nm_film_percent": 10, "width_of_hyperbolic_range_eV": 0.0, "absorption_of_a_small_sphere_in_water_um2_per_um3": {"400 to 700 nm": 7.1, "700 to 1350 nm": 1.7}, "mean_interband_ε2_from_800_to_2500_nm": 107}, "ground_state": {"method": "r²SCAN", "program": "dft", "energy_above_hull_meV_per_atom": 17, "magnetic_order": "none"}, "notes_on_the_results": {"notes": ["The free electrons' plasma energy is 5.21 eV (5.8 across c and 3.8 along c). The plasmon is given for light polarised across c, where the crystal conducts best. That polarisation's ε₁ first rises through zero at 8.79 eV, but with an ε₂ of 2.3 that is too damped to count as a plasmon. With such a loss a zero counts only if its width is under a fifth of its energy, and this one's width is 2.86 eV. That polarisation has no plasmon up to 24 eV.", "For light polarised across c, the ε₂ of the transitions between bands is already over 1 at 0.3 eV, the lowest energy that is looked at, so no onset is given.", "The absorption of a small sphere of it in water has no strong, clear peak between 0.5 and 5 eV, but rises to 93 μm² per μm³ by 5 eV. The sphere's plasmon needs ε₁ near −3.5 and a small ε₂.", "From 0.3 eV, the lowest energy that is looked at, to 0.77 eV, ε₁ is negative for one polarisation and positive for another. But to count as hyperbolic it has to be larger in size than ε₂ in both, and no such range is 0.05 eV wide. Within that stretch it comes nearest at 0.56 eV, where ε is −110 + 188i across c and 52 + 176i along c."]}, "run_times": {"this_property": ["r²SCAN single point with independent-particle optics (8 atoms, 512 k-points, 145 bands, k·p interpolation between the k-points): 1.7 min on 4 vCPUs (AMD EPYC)."]}}